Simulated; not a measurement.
{"material": "amorphous B₄₉C₂₄H₁₇N₁₀ at 2.634 g/cm³", "family": "covalent amorphous films", "design": {"base": "B", "second": "H", "second_percent": 17, "third": "C", "third_percent": 24, "fourth": "N", "fourth_percent": 10, "packing": 98}, "nominal_atomic_percent": {"B": 49.0, "C": 24.0, "H": 17.0, "N": 10.0}, "method": "Learned potentials (NEPs) cooled 6 melts of about 113 atoms (starting temperature 3500 to 4000 K) at 34 to 490 K/ps, at the design's density. Of several coolings of each, the amorphous one of lowest energy was annealed by the learned potential PET-MAD. The amorphous ones were 6 from NEP89. r²SCAN+rVV10 then relaxed each glass's atoms at 0 K. Springs hindered gas molecules from forming while it was hot, and where there is Si they also hinder any O from bonding to C or H. The density is an input. So fast a quench leaves far more dangling bonds than a real film has, and the composition may really crystallise or unmix. VASP then calculated the cells in r²SCAN+rVV10 at one k-point, without spin. A cell counts as relaxed if no force is over 0.15 eV/Å. A learned potential proposes how the ions follow a strain or a field, and directions in which it slides are pinned. That can leave one cell's modulus a fifth too high. The moduli are Voigt's averages, an upper bound. Neighbours are counted within 0.4 Å of the sum of their covalent radii but not across four-membered rings, and their means are over the atoms other than hydrogen. The mean bond length averages each kind of bond's median, and leaves out bonds to hydrogen. The formation energy is from the elements' crystals and molecules, whose runs had their own cutoff and k-meshes, with no correction. The electrons' responses are plain r²SCAN's. The spectrum is of independent electrons on a finer mesh, with the empty bands raised by HSE06's shift. The index is at 633 nm, from ε∞ in a finite field, with that spectrum's dispersion. A defect's absorption can pull a cell's index below √ε∞.", "check_against_measurements": {"summary": "Against measurements on deposited films, at their measured densities, this method's mean error, and its root-mean-square error in a change, were: Young's modulus 15% high and 31% (9 cases, and 4 with no value); index 31% high and 76% (10 cases, and 7 with no value); dielectric constant κ 4% low and 23% (13 cases, and 1 with no value). Over amorphous materials of all sorts, they were 1% high and 2% for 50 bond lengths, and 1% high and 13% for 53 coordination numbers. The index did no better than predicting no change. No formation energy or thermal conductivity was compared.", "properties": {"Young's modulus": {"bar": "missed, with an error in a change of 31%, against a bar of 22% and 143% for predicting no change", "least_change_taken_as_resolved": "37%"}, "dielectric constant κ": {"bar": "missed, with an error in a change of 23%, against a bar of 15% and 40% for predicting no change", "least_change_taken_as_resolved": "27%"}, "mean bond length": {"bar": "missed, with an error in a change of 2.7% among films, against a bar of 2% and 22% for predicting no change", "least_change_taken_as_resolved": "4%"}, "mean coordination number": {"bar": "missed, with an error in a change of 13% (15% among films), against a bar of 10% and 69% for predicting no change", "least_change_taken_as_resolved": "17%"}}, "failed": {"refractive index": "an error in a change of 76%, against a bar of 3.5% and 18% for predicting no change"}}, "density_g_per_cm3": {"mean": 2.634, "standard_error": 0.0, "cells": 6}, "youngs_modulus_gpa": {"mean": 383.803, "standard_error": 9.612, "cells": 6}, "refractive_index": {"mean": 2.854, "standard_error": 0.144, "cells": 2}, "static_dielectric_constant": {"mean": 13.223, "standard_error": 1.456, "cells": 2}, "mean_coordination": {"mean": 4.477, "standard_error": 0.037, "cells": 6}, "mean_bond_length_angstrom": {"mean": 1.634, "standard_error": 0.003, "cells": 6}, "formation_energy_ev_per_atom": {"mean": 0.096, "standard_error": 0.015, "cells": 6}, "pressure_gpa": {"mean": 18.764, "standard_error": 1.009, "cells": 6}, "reuss_lower_bound_on_youngs_modulus_gpa": 362.142, "neighbours": {"B": {"B": {"number": 2.402, "median_distance_angstrom": 1.786}, "C": {"number": 1.511, "median_distance_angstrom": 1.582}, "H": {"number": 0.201, "median_distance_angstrom": 1.293}, "N": {"number": 0.658, "median_distance_angstrom": 1.515}}, "C": {"B": {"number": 3.086, "median_distance_angstrom": 1.582}, "C": {"number": 0.687, "median_distance_angstrom": 1.512}, "H": {"number": 0.344, "median_distance_angstrom": 1.088}, "N": {"number": 0.074, "median_distance_angstrom": 1.479}}, "H": {"B": {"number": 0.583, "median_distance_angstrom": 1.293}, "C": {"number": 0.487, "median_distance_angstrom": 1.088}, "N": {"number": 0.191, "median_distance_angstrom": 1.021}}, "N": {"B": {"number": 3.221, "median_distance_angstrom": 1.515}, "C": {"number": 0.176, "median_distance_angstrom": 1.479}, "H": {"number": 0.324, "median_distance_angstrom": 1.021}}}, "notes_on_the_results": {"remarks": ["Cell 2 gave no response to a field. Its ε∞ was very uneven or far too large, as a level in the gap can make it, and is left out.", "Cell 3 gave no response to a field. Its ε∞ was very uneven or far too large, as a level in the gap can make it, and is left out.", "HSE06's highest filled and lowest empty levels at Γ, which may be a defect's, lie 0.82, 1.20, 1.07, 1.56 eV apart in the cells. It puts the six levels on each side of the gap 0.66 eV further apart, on average, than r²SCAN does.", "The cells' own indices are 2.711, 2.999.", "These cells' mean spectrum absorbs at the index's wavelength (α is about 100,000 cm⁻¹), so that figure is the real part."]}, "run_times": ["melt and quenches on learned NEPs in LAMMPS, and an anneal on PET-MAD-S 1.6, 6 runs (111 to 116 atoms): 4,031 to 7,888 s each on 4 vCPUs (AMD EPYC, Intel Xeon).", "r²SCAN+rVV10 relaxation in VASP, 6 runs (111 to 116 atoms): 332 to 1,106 s each on 16 vCPUs (AMD EPYC, Intel Xeon).", "r²SCAN response to a field in VASP, 4 runs (111 to 116 atoms): 295 to 857 s each on 16 vCPUs (AMD EPYC, Intel Xeon).", "r²SCAN+rVV10 force constants in VASP, 4 runs (111 to 116 atoms): 283 to 882 s each on 16 vCPUs (AMD EPYC, Intel Xeon).", "r²SCAN+rVV10 elastic constants in VASP, 6 runs (111 to 116 atoms): 380 to 1,165 s each on 16 vCPUs (AMD EPYC, Intel Xeon).", "HSE06 levels in VASP, 4 runs (111 to 116 atoms): 51 to 93 s each on 16 vCPUs (AMD EPYC, Intel Xeon).", "r²SCAN optical spectrum in VASP, 4 runs (111 to 116 atoms): 205 to 366 s each on 16 vCPUs (AMD EPYC, Intel Xeon)."]}